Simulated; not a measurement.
{"title": "A matched pair for the selective deposition of Mo: MoO₂Cl₂, with SiMe₃(NMe₂) as the inhibitor, on Mo(110) and on SiOCH", "precursor": "MoO₂Cl₂ [dichlorodioxomolybdenum]", "inhibitor": "SiMe₃(NMe₂) [(dimethylamino)trimethylsilane]", "co-reactant": "H₂ [hydrogen]", "series": ["Selective deposition: MoO₂Cl₂ [dichlorodioxomolybdenum], after each inhibitor, on two surfaces. The first is bare Mo(110), and the second is methylated amorphous SiO₂ (a model of SiOCH), with 2.8 Si–CH₃ and 1.4 OH per nm²", "Selective deposition: MoO₂Cl₂ [dichlorodioxomolybdenum], after SiMe₃(NMe₂) [(dimethylamino)trimethylsilane], on two surfaces. The first is bare Mo(110), and the second is each member in turn"], "method": "Plane-wave PAW DFT, on periodic slabs. Learned potentials quenched any glass and proposed the poses and paths, and r²SCAN+rVV10 refined the lowest, so it gives the structures, bond lengths and charges. The other functionals' energies are single points on those structures, with hybrids only where the slab has a gap. A lower pose or path may exist, and only a few sorts of first reaction were searched. On a layer those were up to three sorts at what is left of the surface, and one attack on the inhibitor.", "known_errors": "Such calculations failed our test of whether they predict a measured selectivity. A kinetic rule, which we fixed beforehand, turned their energies into a call of growth on one surface, on the other, or with no selectivity. It was right for 22 of 50 published cases (44%), where always saying “no selectivity” is right for 25. Of the 25 selective cases it got 6 and had 3 backwards, and it called 9 of the other 25 selective. Where all the functionals agreed it was right for 19 of 38. On 24 further cases it got 11, as does that same guess. This tests the slabs, the energies and that rule together, and says nothing of any one energy's accuracy. The simpler comparisons of rates that are given here weren't tested themselves, and neither they nor the methods' agreement should be read as a forecast of whether or where a film grows. Each surface is one small, ideal patch, which is taken to stay as it is. A rate is that of the most reactive site that was found, however scarce, so a face with few such sites can seem as reactive as one with many. Steps, grain boundaries, dirt, later reactions, the precursor's decomposition in the gas and the growth of nuclei are left out, so a ratio of first steps' rates isn't a film's selectivity. This method's transition states missed our check against measurements: r²SCAN+rVV10 put 18 of 19, mostly of small molecules on silicon and metals, lower against the gas than experiments do, and was off by 0.38 eV on average (76% of their mean size, or 3.7 decades in a rate at 250 °C), and rev-vdW-DF2 by 0.30 eV (59%). A second check judged r²SCAN+rVV10's mean errors by pass marks that we fixed beforehand. Its measurements are mostly of small molecules, and its desorptions mostly of weakly bound ones, near 200 K. The 55 free-energy barriers to desorption from metals were 22% off, mostly too high, which passes, but is no better than guessing one value for all (rev-vdW-DF2 was 30% off, mostly too low, and misses). Without Au and Ag r²SCAN+rVV10's error is 32%, which would miss. The 31 on bare oxides and graphite were 18% off, which passes (rev-vdW-DF2 was 29% off, and misses). The 20 prefactors of desorption were 1.5 decades off, mostly too high, which only just passes, but is no better than guessing one value for all. The 16 free-energy barriers to a first reaction on metals were 26% off, mostly too low, which misses (rev-vdW-DF2 was 26% off, mostly too low, and misses). The 14 free-energy barriers to a layer's decomposition on metals were 51% off, mostly too high, which misses, and is no better than guessing one value for all (rev-vdW-DF2 was 50% off, and misses). The worst was four times too high, in a perfect layer that left its fragments no free site, and 3 more layers gave no value. The 10 chances that a precursor reacts at a collision were 4.2 decades off, too high in 8, which misses, and is no better than guessing one value for all (rev-vdW-DF2 was 4.0 decades off, too high in 8, and misses). About half of those references are our estimates from the dose that saturates a face, whereas the calculation is for its best site. The 12 chances that H₂ or CH₄ reacts at a collision with a metal were 1.6 decades off, too high in 12, which passes (rev-vdW-DF2 was 1.0 decades off, too high in 10, and passes). The 43 full layers' densities were 27% off, which misses. On metals the outcome was right for 42 of 43 molecules that react on heating, and 18 of 27 that leave whole, which misses. Another 5 of its slowest cases hadn't ended. No rate was checked for a precursor of Mo, Ru or Hf, on a native oxide, or for any precursor on a layer. The SiOCH slab may not be in its lowest form. ", "definitions": "Energies are electronic ones, in eV, with no zero-point term. A binding energy, a top and a reaction energy count from the surface and the molecule apart, and are negative where they lie lower. A reaction's top is its highest saddle, or what stands in for one, and its products may lie higher still. Its barrier is that top above the whole molecule's bound state, as it's given. No barrier was searched between that state and the gas or a path's start, so the desorption barrier is taken as the binding's size. A reaction's values are those of the site where its path was followed, and its product may lie lower at another. A table of the fastest reaction's rates takes each method's own fastest at each temperature. But on a layer each reaction's way in from the gas was followed too, and gives the top where it's the harder step. A layer's loss counts from the intact layer, with any co-reactant apart. It's that of one of the better-held molecules, so a weaker one may go sooner, and the last ones later. A method that has no value for it is given r²SCAN+rVV10's in the fates. Those and the uptakes are a freshly dosed layer's, before any co-reactant. A star marks what is bound to the surface, and ·H a molecule or ligand that has taken up a hydrogen.", "rates": {"about": "Rates are by transition-state theory, from each named method's energies on r²SCAN+rVV10's structures, with a value for each temperature. The spread is the range of the methods' logarithms. rev-vdW-DF2 and optB88-vdW are close kin, so their agreement shows little. Gases are ideal, with their translation, rigid rotation, symmetry number and spin. Calculated vibrations are r²SCAN+rVV10's harmonic ones, of the whole molecule and of the surface's light atoms that it engages. A small imaginary one counts as real, and any under 50 cm⁻¹ is raised to that. Vibrations from the clean face are r²SCAN+rVV10's harmonic ones for the same sort of state without the inhibitor, so they leave out any entropy that crowding takes. Estimated vibrations come from a rule of ours, which turns a gas's rigid motions into soft vibrations and is fitted to calculated ones, so their prefactors are only typical ones. On 919 calculated states, most of them outside that fit, it misses the free energy's thermal part by 12% on average (about 13-fold in a rate at 280 °C), and by far more with bulky ligands, so it's shifted to match a like calculated state where there is one. Every site is taken to cover 0.2 nm², to match the calculated one, to ignore its neighbours and to trap each molecule that strikes it while it's empty. Desorption follows from that by detailed balance. “At once” marks a constant over kT/h, about 10¹³ s⁻¹, where this theory fails and no spread is given. A reaction's rate is how fast an unreacted site is converted for good, if that were its only reaction. A product can fall back until its by-product leaves, or until a further step uses it up, which is assumed to take a second. Only the time that a site spends unreacted is counted, so a rate can exceed that step's. A reaction with no barrier, whose product lies below the bound molecule, is taken straight from the gas, with no wait as that molecule, so its rate is an upper limit. A layer's group that leaves as a molecule counts as lost only once it's in the gas. An H atom that splits off an arriving molecule on a metal is assumed not to return. The rate includes the wait for a molecule, so it can't exceed the collisions, and methods that all reach that limit may still differ on the barrier. Tunnelling, other conformers and a weakly bound molecule's free gliding are left out, so the spread isn't the whole error. These are single steps on an ideal face, and not rates of growth.", "celsius": [250, 400, 550], "pressures_Pa": {"precursor": 10, "inhibitor": 100, "co-reactant": 100}}, "surfaces": {"Mo(110)": {"is": "bare Mo(110)", "work_function_eV": {"r²SCAN+rVV10": 4.74}}, "SiOCH": {"is": "methylated amorphous SiO₂ (a model of SiOCH), with 2.8 Si–CH₃ and 1.4 OH per nm²", "note": "This is one patch of 1.5 nm² of one glass, whose sites differ from each other and from other patches'. It has strained small rings, and hollows about 5 Å deep. Its methyls are all on top, where a real low-k film also has them inside, and often pores.", "slab's_band_edges_from_the_vacuum_eV": {"r²SCAN+rVV10": {"highest_filled": -7.73, "lowest_empty": -1.43}, "HSE06-D3(BJ)": {"highest_filled": -8.57, "lowest_empty": -1.24}}}}, "precursor_on_the_clean_surfaces": {"Mo(110)": {"cell": "1.12 nm², 64 atoms before the gas, 3×3 k-points and 540 eV", "doubts": ["Some of these results are doubtful; see the notes after them."], "whole_molecule": {"held_by": "4 bonds between its Mo and the face's Mo, 4 bonds between its O and the face's Mo and 5 bonds between its Cl and the face's Mo", "shortest_distances_Å": {"its Mo to the face's Mo": 2.39, "its O to the face's Mo": 1.91, "its Cl to the face's Mo": 2.51}, "its_most_stretched_bond": "Mo–Cl, by 27%", "bader_charge_of_the_bound_molecule_e": -2.42, "binding_energy_eV": {"r²SCAN+rVV10": -5.06, "rev-vdW-DF2": -4.54, "optB88-vdW": -4.52, "spread": "0.54 eV (11%)"}, "vibrations": "calculated", "desorption": {"log10_prefactor_per_second_at_400_C": 17.6, "log10_rate_constant_per_second": {"r²SCAN+rVV10": [-30.1, -19.5, -12.7], "rev-vdW-DF2": [-25.1, -15.5, -9.5], "optB88-vdW": [-24.9, -15.4, -9.4], "spread": [5.2, 4.1, 3.3]}}}, "fastest_reaction_by_r²SCAN+rVV10_at_400_C": {"equation": "MoO₂Cl₂ → MoO₂Cl* + Cl*", "doubts": ["Some of these results are doubtful; see the notes after them."], "sort": "scission of its Mo–Cl bond", "bader_charge_of_the_gas's_atoms_at_its_end_e": -2.71, "reaction_energy_eV": {"r²SCAN+rVV10": -5.98, "rev-vdW-DF2": -5.35, "optB88-vdW": -5.3, "spread": "0.68 eV (11%)"}, "vibrations": "calculated", "notes_on_the_results": {"doubts": ["No barrier was found on the path to its product, so its rate is an upper limit.", "Its reaction energy is that of a lower form of the product, to which no way was calculated."]}}, "log10_rate_of_the_fastest_reaction_per_site_per_second": {"r²SCAN+rVV10": [4.2, 4.2, 4.1], "rev-vdW-DF2": [4.2, 4.2, 4.1], "optB88-vdW": [4.2, 4.2, 4.1], "spread": [0.0, 0.0, 0.0]}, "other_reactions": [{"equation": "MoO₂Cl₂ → MoOCl* + O* + Cl*, in which further bonds part too", "doubts": ["Some of these results are doubtful; see the notes after them."], "r²SCAN+rVV10": {"top_eV": -5.16, "reaction_energy_eV": -6.15}, "notes_on_the_results": {"doubts": ["Another proposed path, which might be lower, came to nothing in DFT.", "One of its bonds parts where no saddle was located, so its saddle is that of another stage.", "Bonds other than its own changed too, and the energies include that."]}}], "notes_on_the_results": {"doubts": ["The bound molecule has a bond far longer than in the gas (Mo–Cl, by 27%), so it's only loosely called whole.", "The single point of the bound molecule has a force of 0.18 eV/Å, where the run that made its structure had 0.02. That run had no spin, and the single point has moments."]}}, "SiOCH": "It isn't given here."}, "inhibitor_on_the_clean_surfaces": {"Mo(110)": {"cell": "1.12 nm², 64 atoms before the gas, 3×3 k-points and 510 eV", "whole_molecule": {"held_by": "1 bond between its N and the face's Mo", "shortest_distances_Å": {"its N to the face's Mo": 2.45}, "its_most_stretched_bond": "Si–N, by 5%", "bader_charge_of_the_bound_molecule_e": -0.12, "binding_energy_eV": {"r²SCAN+rVV10": -1.33, "rev-vdW-DF2": -1.1, "optB88-vdW": -1.15, "spread": "0.23 eV (17%)"}, "vibrations": "calculated", "desorption": {"log10_prefactor_per_second_at_400_C": 18.3, "log10_rate_constant_per_second": {"r²SCAN+rVV10": [6.1, 8.9, 10.6], "rev-vdW-DF2": [8.4, 10.6, 12.0], "optB88-vdW": [7.9, 10.3, 11.7], "spread": [2.3, 1.7, 1.4]}}}, "fastest_reaction_by_r²SCAN+rVV10_at_400_C": {"equation": "SiMe₃(NMe₂) → C₅H₁₄NSi* + H*, by C–H scission", "doubts": ["Some of these results are doubtful; see the notes after them."], "sort": "scission of one of its C–H bonds", "lengths_at_its_top_Å": {"C–H, parting": 1.43}, "bader_charge_of_the_gas's_atoms_at_its_end_e": -1.11, "barrier_eV": {"r²SCAN+rVV10": 0.41, "rev-vdW-DF2": 0.4, "optB88-vdW": 0.48, "spread": "0.08 eV (20%)"}, "top_eV": {"r²SCAN+rVV10": -0.92, "rev-vdW-DF2": -0.7, "optB88-vdW": -0.67, "spread": "0.25 eV (27%)"}, "reaction_energy_eV": {"r²SCAN+rVV10": -2.35, "rev-vdW-DF2": -2.03, "optB88-vdW": -1.97, "spread": "0.38 eV (16%)"}, "vibrations": "calculated", "log10_prefactor_per_second_at_400_C": 12.0, "notes_on_the_results": {"doubts": ["By r²SCAN+rVV10 at 400 °C its H could return within a second, so its rate holds only if that H is carried off.", "Its reaction energy is that of a lower form of the product, to which no way was calculated."]}}, "log10_rate_of_the_fastest_reaction_per_site_per_second": {"r²SCAN+rVV10": [5.3, 5.2, 4.7], "rev-vdW-DF2": [5.3, 4.4, 3.5], "optB88-vdW": [5.2, 4.2, 3.3], "spread": [0.1, 1.0, 1.4]}, "other_reactions": [{"equation": "SiMe₃(NMe₂) → SiC₄H₁₂N* + CH₃*", "doubts": ["Some of these results are doubtful; see the notes after them."], "r²SCAN+rVV10": {"top_eV": -0.85, "reaction_energy_eV": -2.36}, "notes_on_the_results": {"doubts": ["At 400 °C its product mostly falls back.", "Its reaction energy is that of a lower form of the product, to which no way was calculated."]}}, {"equation": "SiMe₃(NMe₂) → SiMe₃* + NMe₂*", "doubts": ["Some of these results are doubtful; see the notes after them."], "r²SCAN+rVV10": {"reaction_energy_eV": -2.42}, "notes_on_the_results": {"doubts": ["No path was found.", "On its path the molecule comes near its periodic image, so the values include that contact."]}}]}, "SiOCH": {"cell": "1.45 nm², 109 atoms before the gas, 1×1 k-points and 540 eV", "whole_molecule": {"held_by": "1 hydrogen bond between its N and the face's H", "shortest_distances_Å": {"its N to the face's H": 1.68}, "bader_charge_of_the_bound_molecule_e": 0.08, "binding_energy_eV": {"r²SCAN+rVV10": -0.84, "rev-vdW-DF2": -0.79, "optB88-vdW": -0.98, "HSE06-D3(BJ)": -0.88, "ωB97M-V": -0.82, "spread": "0.19 eV (23%)"}, "vibrations": "calculated", "desorption": {"log10_prefactor_per_second_at_400_C": 18.0, "log10_rate_constant_per_second": {"r²SCAN+rVV10": [11.0, 12.6, "at once"], "rev-vdW-DF2": [11.5, 13.0, "at once"], "optB88-vdW": [9.7, 11.5, 12.7], "HSE06-D3(BJ)": [10.6, 12.3, "at once"], "ωB97M-V": [11.2, 12.7, "at once"], "spread": [1.8, 1.5, null]}}}, "fastest_reaction_by_r²SCAN+rVV10_at_400_C": {"equation": "O–H* + SiMe₃(NMe₂) → O–SiMe₃* + HNMe₂", "sort": "exchange of its NMe₂ with the face's O–H", "lengths_at_its_top_Å": {"O–H, parting": 1.65, "H–N, forming": 1.05, "Si–O, forming": 2.31}, "barrier_eV": {"r²SCAN+rVV10": 0.56, "rev-vdW-DF2": 0.52, "optB88-vdW": 0.49, "HSE06-D3(BJ)": 0.58, "ωB97M-V": 0.5, "spread": "0.09 eV (16%)"}, "top_eV": {"r²SCAN+rVV10": -0.28, "rev-vdW-DF2": -0.27, "optB88-vdW": -0.49, "HSE06-D3(BJ)": -0.3, "ωB97M-V": -0.32, "spread": "0.22 eV (79%)"}, "reaction_energy_with_the_by_product_in_the_gas_eV": {"r²SCAN+rVV10": -1.0, "rev-vdW-DF2": -0.93, "optB88-vdW": -1.06, "HSE06-D3(BJ)": -1.07, "ωB97M-V": -1.02, "spread": "0.14 eV (14%)"}, "desorption_barrier_of_the_by_product_eV": {"r²SCAN+rVV10": 0.41, "rev-vdW-DF2": 0.4, "optB88-vdW": 0.57, "HSE06-D3(BJ)": 0.46, "ωB97M-V": 0.45, "spread": "0.17 eV (41%)"}, "vibrations": "calculated", "log10_prefactor_per_second_at_400_C": 11.9}, "log10_rate_of_the_fastest_reaction_per_site_per_second": {"r²SCAN+rVV10": [0.3, 0.0, -0.2], "rev-vdW-DF2": [0.2, -0.1, -0.3], "optB88-vdW": [2.2, 1.5, 1.1], "HSE06-D3(BJ)": [0.4, 0.1, -0.1], "ωB97M-V": [0.6, 0.2, 0.0], "spread": [2.0, 1.6, 1.4]}}}, "inhibitor_layers": {"Mo(110)": {"form": "a layer of SiC₅H₁₄N from SiMe₃(NMe₂), held by C–Mo and N–Mo bonds (SiMe₃(NMe₂) → SiC₅H₁₄N* + ½ H₂)", "molecules_in_the_cell": 3, "molecules_per_nm2": 2.0, "height_Å": 5.5, "bonds_to_the_face": {"C–Mo": {"for_each_molecule": 2.3, "mean_Å": 2.36}, "N–Mo": {"for_each_molecule": 1.0, "mean_Å": 2.44}}, "share_of_the_face_hidden_from_above": 0.82, "widest_opening_from_above_Å": 1.9, "widest_opening_with_one_missing_Å": 7.2, "energy_of_adding_the_first_eV": {"r²SCAN+rVV10": -1.64, "rev-vdW-DF2": -1.46, "optB88-vdW": -1.42, "spread": "0.22 eV (13%)"}, "loss_by_heat": {"equation": "C₅H₁₄NSi* → CH₂* + C₄H₁₂NSi*", "doubts": ["Only the scission of one of each molecule's Si–C bonds was searched. Its other bonds may part far sooner.", "Some of these results are doubtful; see the notes after them."], "top_eV": {"r²SCAN+rVV10": 0.28, "rev-vdW-DF2": 0.26, "optB88-vdW": 0.36, "spread": "0.10 eV (36%)"}, "reaction_energy_eV": {"r²SCAN+rVV10": -0.34, "rev-vdW-DF2": -0.27, "optB88-vdW": -0.13, "spread": "0.21 eV (62%)"}, "vibrations": "calculated and estimated", "log10_rate_of_crossing_its_top_per_molecule_per_second": {"r²SCAN+rVV10": [10.1, 10.6, 11.0], "rev-vdW-DF2": [10.3, 10.8, 11.1], "optB88-vdW": [9.4, 10.1, 10.5], "spread": [0.9, 0.7, 0.6]}, "notes_on_the_results": {"doubts": ["By r²SCAN+rVV10 at 400 °C its product mostly falls back, so its rate of crossing is an upper limit on its decomposing by this path.", "In C₅H₁₄NSi* → CH₂* + C₄H₁₂NSi* nothing was followed to the gas. Its products lie where the path ended, which may be far above their lowest places. So the molecule may decompose nearly as fast as it crosses that top."]}}, "loss_by_H₂": {"equation": "C₅H₁₄NSi* + H₂ → SiMe₃(NMe₂) + H*", "doubts": ["Some of these results are doubtful; see the notes after them."], "reaction_energy_with_the_by_product_in_the_gas_eV": {"r²SCAN+rVV10": 0.46, "rev-vdW-DF2": 0.46, "optB88-vdW": 0.58, "spread": "0.12 eV (26%)"}, "vibrations": "calculated", "notes_on_the_results": {"doubts": ["Its path passes through a minimum at -1.47 eV in r²SCAN+rVV10, and its rate includes the wait there, with another state's vibrations standing in for that minimum's.", "This is of H₂'s binding. The bound molecule has a bond far longer than in the gas (H–H, by 25%), so it's only loosely called whole.", "The layer is crowded, in that its weakest molecule gains 0.4 eV less than a lone one in r²SCAN+rVV10. Any one molecule's loss can relieve that, so a fast loss may only thin the layer."]}}}, "SiOCH": {"form": "a layer of SiC₃H₉ from SiMe₃(NMe₂), held by Si–O bonds, in place of some of the face's H (SiMe₃(NMe₂) + H* → SiC₃H₉* + C₂H₇N)", "doubts": ["Some of these results are doubtful; see the notes after them."], "molecules_in_the_cell": 1, "molecules_per_nm2": 0.7, "height_Å": 3.1, "bonds_to_the_face": {"Si–O": {"for_each_molecule": 1.0, "mean_Å": 1.65}}, "share_of_the_face_hidden_from_above": 0.2, "widest_opening_from_above_Å": 10.4, "face's_protons_left_in_the_cell": {"O–H": 1}, "energy_of_adding_the_first_eV": {"r²SCAN+rVV10": -1.0, "rev-vdW-DF2": -0.94, "optB88-vdW": -1.09, "HSE06-D3(BJ)": -1.1, "ωB97M-V": -1.03, "spread": "0.16 eV (16%)"}, "loss_by_H₂": {"equation": "C₃H₉Si* + H₂ → C₃H₁₀Si + H*", "reaction_energy_with_the_by_product_in_the_gas_eV": {"r²SCAN+rVV10": 1.37, "rev-vdW-DF2": 1.31, "optB88-vdW": 1.5, "HSE06-D3(BJ)": 1.38, "ωB97M-V": 1.38, "spread": "0.19 eV (14%)"}, "vibrations": "calculated"}, "notes_on_the_results": {"doubts": ["The layer that we call full hides 20% of the face, not counting the face's own groups, and has an opening 10.4 Å wide. One more molecule can be added, and only our criterion on its energy stops the layer there."]}}}, "precursor_on_a_full_layer": {"SiOCH": {"cell": "1.45 nm², with 121 atoms in the slab and its layer, 1×1 k-points and a cutoff of 540 eV", "whole_molecule": {"held_by": "no bond or hydrogen bond, going by distances", "shortest_distances_Å": {"its Mo to the face's H": 3.04}, "height_of_its_Mo_above_the_undisturbed_layer's_highest_heavy_atom_Å": -1.1, "bader_charge_of_the_bound_molecule_e": 0.0, "binding_energy_eV": {"r²SCAN+rVV10": -0.47, "rev-vdW-DF2": -0.42, "optB88-vdW": -0.63, "HSE06-D3(BJ)": -0.66, "ωB97M-V": -0.49, "spread": "0.24 eV (51%)"}, "vibrations": "estimated", "desorption": {"log10_rate_constant_per_second": {"r²SCAN+rVV10": ["at once", "at once", "at once"], "rev-vdW-DF2": ["at once", "at once", "at once"], "optB88-vdW": [11.8, 12.8, "at once"], "HSE06-D3(BJ)": [11.5, 12.6, "at once"], "ωB97M-V": [13.0, "at once", "at once"]}}}, "fastest_reaction_by_r²SCAN+rVV10_at_400_C": {"equation": "O–H* + MoO₂Cl₂ → O–MoO₂Cl* + HCl", "sort": "exchange of its Cl with the face's O–H", "lengths_at_its_top_Å": {"O–H, parting": 1.32, "H–Cl, forming": 1.46, "Mo–O, forming": 2.01}, "barrier_eV": {"r²SCAN+rVV10": 1.12, "rev-vdW-DF2": 1.15, "optB88-vdW": 1.12, "HSE06-D3(BJ)": 1.2, "ωB97M-V": 1.19, "spread": "0.08 eV (7%)"}, "top_eV": {"r²SCAN+rVV10": 0.64, "rev-vdW-DF2": 0.73, "optB88-vdW": 0.5, "HSE06-D3(BJ)": 0.54, "ωB97M-V": 0.7, "spread": "0.23 eV (36%)"}, "reaction_energy_with_the_by_product_in_the_gas_eV": {"r²SCAN+rVV10": 0.38, "rev-vdW-DF2": 0.42, "optB88-vdW": 0.21, "HSE06-D3(BJ)": 0.2, "ωB97M-V": 0.27, "spread": "0.22 eV (58%)"}, "desorption_barrier_of_the_by_product_eV": {"r²SCAN+rVV10": 0.28, "rev-vdW-DF2": 0.24, "optB88-vdW": 0.3, "HSE06-D3(BJ)": 0.28, "ωB97M-V": 0.27, "spread": "0.06 eV (21%)"}, "vibrations": "calculated and estimated", "log10_prefactor_per_second_at_400_C": 12.5}, "log10_rate_of_the_fastest_reaction_per_site_per_second": {"r²SCAN+rVV10": [-5.9, -4.6, -3.8], "rev-vdW-DF2": [-6.7, -5.3, -4.3], "optB88-vdW": [-4.5, -3.5, -2.9], "HSE06-D3(BJ)": [-4.9, -3.9, -3.1], "ωB97M-V": [-6.5, -5.0, -4.1], "spread": [2.2, 1.8, 1.4]}, "other_reactions": [{"equation": "O–[C₃H₉Si]* + MoO₂Cl₂ → O–MoOCl₂(O[C₃H₉Si])*, where the inhibitor's group is in square brackets", "r²SCAN+rVV10": {"top_eV": 0.96}, "notes_on_the_results": {"doubts": ["At 400 °C its product mostly falls back."]}}]}}, "precursor_on_a_layer_with_one_molecule_missing": {"Mo(110)": {"note": "These take the layer as given, though r²SCAN+rVV10 doesn't show it to stay at 250 or 400 or 550 °C.", "cell": "1.54 nm², with 130 atoms in the slab and its layer, 2×2 k-points and a cutoff of 540 eV", "not_searched": ["No further reaction was searched, since in the learned potential the precursor reacts freely with the face itself."], "whole_molecule": {"held_by": "bonding of its Mo to the face's Mo, bonding of its O to the face's Mo and bonding of its Cl to the face's Mo", "shortest_distances_Å": {"its Mo to the face's Mo": 2.47}, "height_of_its_Mo_above_the_undisturbed_layer's_highest_heavy_atom_Å": -2.9, "bader_charge_of_the_bound_molecule_e": -2.63, "binding_energy_eV": {"r²SCAN+rVV10": -5.57, "rev-vdW-DF2": -5.04, "optB88-vdW": -5.07, "spread": "0.53 eV (10%)"}, "vibrations": "estimated", "desorption": {"log10_prefactor_per_second_at_400_C": 18.2, "log10_rate_constant_per_second": {"r²SCAN+rVV10": [-34.4, -22.7, -15.3], "rev-vdW-DF2": [-29.3, -18.7, -12.0], "optB88-vdW": [-29.6, -18.9, -12.2], "spread": [5.1, 4.0, 3.3]}}}, "fastest_reaction_by_r²SCAN+rVV10_at_400_C": {"equation": "MoO₂Cl₂ → MoO₂Cl* + Cl*", "doubts": ["Some of these results are doubtful; see the notes after them."], "sort": "scission of its Mo–Cl bond", "reaction_energy_eV": {"r²SCAN+rVV10": -5.44, "rev-vdW-DF2": -4.91, "optB88-vdW": -4.96, "spread": "0.53 eV (10%)"}, "vibrations": "from the clean face and estimated", "notes_on_the_results": {"doubts": ["No barrier was found on the path to its product. By r²SCAN+rVV10 at 400 °C its product mostly falls back, so its rate rests on the assumed further step, and would be higher if that is quicker, as when its parts move apart on the metal or one of them desorbs.", "That nothing hinders its way from the gas is the learned potential's finding alone."]}}, "log10_rate_of_the_fastest_reaction_per_site_per_second": {"r²SCAN+rVV10": [-1.2, -1.0, -0.8], "rev-vdW-DF2": [-1.2, -0.9, -0.8], "optB88-vdW": [-1.1, -0.8, -0.7], "spread": [0.1, 0.2, 0.1]}}, "SiOCH": "The cell holds one molecule, so this is the clean surface."}, "comparison": {"about": "These are calculated steps on ideal slabs, and no forecast of whether or where a film grows, even where the methods agree. A rule that we built on such steps called 22 of 50 published cases of selective deposition rightly (44%), where always saying “no selectivity” gets 25. What follows comes from the same states as the rates above. The precursor's uptake is how often an empty site gains it for at least a second. Where the bound molecule stays that long, every collision is assumed to count, less any that a calculated saddle before that state turns back. Otherwise it's the collisions times the chance of its likeliest reaction that leaves its central atom there. It has a range where a product can fall back or carry that atom off, or where the whole molecule, if it ignored its neighbours, would fill most sites but leaves within a second, as the further step that uses that state up takes a second or no time. Where r²SCAN+rVV10 has a by-product leave within that second, its calculated exit is the further step, and gives no range. By our own criterion the inhibitor stays where a lone molecule takes the layer's form within 100 s at 100 Pa, and then can't return to the gas within a second. A form that loses an H to a metal, or an acidic one to a bare metallic nitride's N or a metal's adsorbed O (whose hop to the metal is assumed), stays instead unless it's over 0.2 eV uphill in free energy, with that H adsorbed or gone as H₂ at 0.1 Pa, and always where we lack the H's energy. The layer is then taken to be complete, unless heat removes one of its molecules, or takes one over the top of a scission on a metal (other than a β hydrogen's), within a second, which may only thin it, and the precursor then has no rate. Nor has it where a form that wouldn't last crosses such a top, or loses one of two fragments other than H, sooner than it returns to the gas. Otherwise, where no form stays the surface is taken to be clean, though a few molecules may still break there, and where only another form does, whose layer wasn't calculated, the precursor has no rate. A layer is full by our own cut-off on what a further molecule gains, and a missing molecule's site is as it was before the inhibitor came. Further bonds, cross-links and reactions of a molecule's leftover ligands are left out, and only a few sorts of loss were searched. A form that has given off a by-product is assumed not to return, though on a hydroxylated oxide it might, by taking a neighbouring OH's proton.", "the_inhibitor's_fate": {"Mo(110)": {"note": "These leave out a possible way of decomposing, which wasn't searched.", "r²SCAN+rVV10": ["thins or decomposes", "thins or decomposes", "thins or decomposes"], "rev-vdW-DF2": ["thins or decomposes", "thins or decomposes", "thins or decomposes"], "optB88-vdW": ["thins or decomposes", "thins or decomposes", "thins or decomposes"]}, "SiOCH": {"note": "These leave out its decomposition, which has no calculated rate.", "r²SCAN+rVV10": ["stays", "stays", "stays"], "rev-vdW-DF2": ["stays", "stays", "stays"], "optB88-vdW": ["stays", "stays", "stays"], "HSE06-D3(BJ)": ["stays", "stays", "stays"], "ωB97M-V": ["stays", "stays", "stays"]}}, "at_400_C": {}}, "run_times": {"about": "Measured hours of all the calculations that this pair draws on, most of which other records share. A card is a GPU.", "programs": ["dft", "dft", "PET-MAD-S 1.6.0", "simple-dftd3 1.7"], "r²SCAN+rVV10": {"core_hours": 1328.68}, "rev-vdW-DF2": {"core_hours": 115.22}, "optB88-vdW": {"core_hours": 109.73}, "HSE06-D3(BJ)": {"core_hours": 0.33, "card_hours": 0.11}, "ωB97M-V": {"core_hours": 0.84, "card_hours": 0.23}, "searches, and other runs": {"core_hours": 383.1, "card_hours": 0.11}}}